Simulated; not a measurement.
{"material": "amorphous Hf₃₄Ti₂₇La₂₁Ba₁₈ oxide", "family": "amorphous high-κ oxides", "design": {"base": "Hf", "second": "La", "second_percent": 21, "third": "Ti", "third_percent": 27, "fourth": "Ba", "fourth_percent": 18, "nitrogen": 0}, "nominal_atomic_percent": {"Ba": 6.63, "Hf": 12.52, "La": 7.73, "O": 63.17, "Ti": 9.94}, "method": "One cell of this glass, which learned potentials quenched from the melt and DFT then relaxed. One cell's values scatter about the glass's. Springs kept the hot anions from pairing. So fast a quench leaves more disorder than a real glass has, and the composition may really crystallise or unmix. VASP then calculated the cells in r²SCAN+rVV10 at one k-point, without spin. A cell counts as relaxed if no force is over 0.15 eV/Å. A learned potential proposes how the ions follow a strain or a field, and directions in which it slides are pinned. That can leave one cell's modulus a fifth too high. The moduli are Voigt's averages, an upper bound. Neighbours are counted within 1.32 times the cation's usual distance to its three nearest anions, and their means are over the cations. The mean bond length averages each kind of bond's median. The formation energy is from the elements' crystals and molecules, whose runs had their own cutoff and k-meshes, with no correction. The electrons' responses are plain r²SCAN's. The spectrum is of independent electrons on a finer mesh, with the empty bands raised by HSE06's shift. Tauc's line is fitted where α is 30,000 to 200,000 per cm, and no gap is given where it ends well below the cells' lowest transitions. The index is at 633 nm, from ε∞ in a finite field, with that spectrum's dispersion.", "check_against_measurements": {"summary": "Against measurements on dense films and bulk glasses of oxides and oxynitrides, this method's mean error, and its root-mean-square error in a change, were: density 1% low and 5% (45 cases); Young's modulus 18% low and 21% (29 cases); index 1% high and 3% (34 cases); dielectric constant κ 3% low and 37% (76 cases); Tauc gap 13% low and 23% (31 cases, and 1 with no value). Over amorphous materials of all sorts, they were 1% high and 2% for 50 bond lengths, and 1% high and 13% for 53 coordination numbers. No formation energy or thermal conductivity was compared.", "properties": {"density": {"bar": "met", "least_change_taken_as_resolved": "12%"}, "Young's modulus": {"bar": "missed, with an error in a change of 21% (23% among films), against a bar of 11% and 64% for predicting no change", "least_change_taken_as_resolved": "26%"}, "refractive index": {"bar": "missed, with an error in a change of 4.1% among films, against a bar of 3.5% and 19% for predicting no change", "least_change_taken_as_resolved": "7%"}, "dielectric constant κ": {"bar": "missed, with an error in a change of 37% (45% among films), against a bar of 15% and 90% for predicting no change", "least_change_taken_as_resolved": "57%"}, "Tauc gap": {"bar": "missed, with an error in a change of 23%, against a bar of 9% and 39% for predicting no change", "least_change_taken_as_resolved": "26%"}, "mean bond length": {"bar": "missed, with an error in a change of 2.7% among films, against a bar of 2% and 22% for predicting no change", "least_change_taken_as_resolved": "4%"}, "mean coordination number": {"bar": "missed, with an error in a change of 13% (15% among films), against a bar of 10% and 69% for predicting no change", "least_change_taken_as_resolved": "17%"}}}, "atoms_in_the_cell": {"Ba": 7, "Hf": 13, "La": 8, "O": 65, "Ti": 10}, "density_g_per_cm3": 6.569, "youngs_modulus_gpa": 93.539, "mean_coordination": 6.447, "mean_bond_length_angstrom": 2.314, "formation_energy_ev_per_atom": -3.584, "static_dielectric_constant": 23.001, "refractive_index": 2.069, "tauc_gap_ev": 4.584, "bulk_modulus_gpa": 83.221, "shear_modulus_gpa": 35.629, "electronic_dielectric_constant": 4.137, "hse06_gap_between_levels_at_gamma_ev": 4.141, "failures": [], "structure_from_the_learned_potential": {"cubic_cell_side_angstrom": 11.455, "positions_angstrom": {"Ba": [[1.09, 2.838, 3.404], [1.845, 2.629, 11.003], [8.038, 3.312, 2.732], [10.466, 6.984, 3.661], [7.048, 9.499, 7.859], [2.45, 6.194, 5.175], [4.864, 7.249, 10.795]], "Hf": [[4.595, 2.998, 5.385], [1.403, 10.074, 4.334], [1.585, 7.158, 9.095], [7.88, 5.991, 9.088], [9.683, 2.592, 5.541], [10.022, 4.37, 0.002], [4.623, 4.432, 2.413], [7.3, 2.995, 7.65], [1.344, 1.358, 7.002], [5.499, 0.611, 2.291], [4.986, 6.076, 7.455], [9.547, 1.808, 9.535], [7.29, 0.305, 4.963]], "La": [[6.293, 2.795, 11.035], [9.951, 0.05, 1.686], [1.726, 5.838, 1.312], [5.41, 8.194, 3.493], [4.356, 11.208, 10.368], [0.025, 4.366, 8.143], [0.218, 10.622, 9.411], [9.743, 7.961, 11.27]], "O": [[4.326, 2.091, 9.826], [8.572, 9.735, 1.037], [9.786, 5.683, 9.931], [6.353, 9.568, 10.437], [7.348, 6.52, 3.449], [2.413, 0.075, 8.348], [0.898, 0.884, 1.612], [6.219, 7.114, 8.643], [0.12, 7.553, 1.217], [5.622, 6.851, 5.632], [6.244, 5.067, 1.149], [2.289, 10.575, 11.327], [5.066, 10.122, 1.49], [10.356, 8.354, 5.767], [10.896, 3.206, 10.048], [9.366, 3.143, 7.616], [8.763, 2.812, 0.097], [8.154, 9.923, 5.302], [6.95, 5.043, 7.046], [5.684, 2.651, 1.893], [0.341, 6.579, 7.47], [11.222, 1.208, 8.348], [1.337, 8.217, 4.523], [7.57, 6.76, 10.932], [10.821, 10.322, 3.885], [2.261, 7.834, 10.978], [8.887, 7.333, 7.919], [3.354, 4.176, 0.977], [5.727, 11.341, 6.352], [0.961, 5.43, 3.382], [4.334, 9.624, 8.609], [1.34, 5.375, 9.877], [6.501, 0.441, 0.432], [0.225, 2.826, 6.031], [5.997, 4.297, 4.341], [4.679, 4.752, 9.164], [7.429, 4.096, 9.435], [3.202, 1.505, 5.872], [10.064, 2.245, 3.64], [3.314, 6.979, 8.039], [2.935, 0.012, 3.538], [8.782, 4.625, 5.013], [3.299, 9.913, 5.689], [5.338, 1.466, 4.263], [0.18, 4.078, 1.045], [6.517, 8.04, 1.448], [1.861, 9.584, 2.254], [11.222, 9.873, 0.25], [9.153, 5.789, 1.366], [5.58, 10.542, 3.959], [3.905, 4.476, 6.656], [4.076, 6.404, 2.678], [9.335, 0.603, 5.744], [0.773, 11.166, 5.978], [10.057, 9.938, 7.634], [9.965, 0.33, 10.677], [7.568, 0.592, 2.98], [7.593, 1.512, 9.01], [7.524, 2.277, 5.709], [2.121, 2.961, 8.236], [1.5, 9.024, 7.983], [3.763, 1.012, 1.08], [5.336, 2.55, 7.344], [3.466, 3.757, 3.934], [11.168, 8.203, 9.494]], "Ti": [[9.955, 10.242, 5.64], [2.953, 9.934, 7.556], [10.498, 8.047, 7.549], [7.385, 6.399, 1.434], [2.412, 11.4, 1.677], [3.972, 3.286, 8.41], [6.772, 9.94, 0.636], [1.257, 8.979, 0.656], [7.123, 5.49, 5.092], [4.344, 11.41, 5.151]]}}, "structure_relaxed_by_dft": {"cubic_cell_side_angstrom": 11.433, "positions_angstrom": {"Ba": [[1.077, 2.834, 3.349], [1.821, 2.616, 10.96], [7.989, 3.312, 2.743], [10.342, 7.037, 3.634], [7.099, 9.508, 7.854], [2.185, 6.052, 5.355], [4.85, 7.284, 10.747]], "Hf": [[4.559, 3.0, 5.364], [1.467, 10.051, 4.324], [1.587, 7.118, 9.115], [7.887, 5.982, 9.046], [9.681, 2.614, 5.505], [9.991, 4.365, 0.024], [4.587, 4.4, 2.401], [7.289, 2.988, 7.603], [1.354, 1.356, 6.978], [5.467, 0.607, 2.285], [4.987, 6.077, 7.432], [9.515, 1.806, 9.5], [7.333, 0.283, 4.943]], "La": [[6.286, 2.814, 11.012], [9.91, 0.087, 1.674], [1.725, 5.855, 1.397], [5.261, 8.134, 3.485], [4.362, 11.18, 10.376], [0.028, 4.323, 8.142], [0.221, 10.607, 9.397], [9.709, 7.955, 11.269]], "O": [[4.339, 2.083, 9.8], [8.548, 9.697, 1.081], [9.765, 5.688, 9.929], [6.393, 9.56, 10.419], [7.307, 6.492, 3.432], [2.4, 0.068, 8.344], [0.869, 0.896, 1.565], [6.23, 7.112, 8.611], [0.09, 7.547, 1.236], [5.595, 6.838, 5.606], [6.207, 5.032, 1.124], [2.256, 10.559, 11.279], [5.003, 10.113, 1.438], [10.595, 8.4, 5.768], [10.846, 3.207, 10.038], [9.352, 3.133, 7.578], [8.734, 2.8, 0.144], [8.235, 9.895, 5.282], [6.932, 5.034, 7.032], [5.638, 2.638, 1.902], [0.365, 6.531, 7.483], [11.211, 1.232, 8.339], [1.67, 8.189, 4.427], [7.539, 6.75, 10.904], [10.858, 10.285, 3.851], [2.249, 7.797, 10.986], [8.893, 7.301, 7.833], [3.265, 4.104, 1.027], [5.787, 11.3, 6.338], [0.809, 5.429, 3.415], [4.338, 9.586, 8.635], [1.373, 5.323, 9.866], [6.479, 0.44, 0.44], [0.249, 2.834, 6.004], [5.97, 4.281, 4.326], [4.713, 4.738, 9.157], [7.463, 4.079, 9.403], [3.188, 1.501, 5.856], [10.039, 2.223, 3.601], [3.315, 6.967, 8.055], [2.911, 0.013, 3.523], [8.757, 4.616, 4.997], [3.289, 9.971, 5.728], [5.341, 1.461, 4.267], [0.184, 4.086, 1.038], [6.46, 8.029, 1.452], [1.829, 9.593, 2.231], [11.168, 9.856, 0.235], [9.112, 5.789, 1.369], [5.562, 10.506, 3.937], [3.914, 4.481, 6.646], [4.031, 6.37, 2.562], [9.359, 0.615, 5.729], [0.73, 11.138, 5.975], [10.015, 9.909, 7.654], [9.912, 0.33, 10.649], [7.552, 0.588, 2.96], [7.561, 1.503, 8.962], [7.542, 2.261, 5.67], [2.128, 2.952, 8.201], [1.492, 8.986, 7.99], [3.739, 1.016, 1.064], [5.327, 2.544, 7.307], [3.418, 3.78, 3.942], [11.152, 8.165, 9.483]], "Ti": [[10.039, 10.259, 5.63], [2.952, 9.902, 7.582], [10.515, 8.042, 7.554], [7.334, 6.389, 1.397], [2.382, 11.388, 1.651], [3.979, 3.282, 8.403], [6.759, 9.918, 0.656], [1.232, 8.97, 0.648], [7.091, 5.495, 5.065], [4.387, 11.387, 5.163]]}}, "run_times": ["melt and quench on the learned potential PET-MAD-S 1.6 (with VASP's single points, to correct its pressure), 6 runs (98 to 103 atoms): 7,390 to 16,322 s each on 4 vCPUs (AMD EPYC).", "r²SCAN+rVV10 relaxation in VASP, 6 runs (98 to 103 atoms): 760 to 4,528 s each on 16 vCPUs (AMD EPYC, Intel Xeon).", "r²SCAN response to a field in VASP, 4 runs (98 to 103 atoms): 1,628 to 3,076 s each on 16 vCPUs (AMD EPYC, Intel Xeon).", "r²SCAN+rVV10 force constants in VASP, 4 runs (98 to 103 atoms): 680 to 1,403 s each on 16 vCPUs (AMD EPYC).", "r²SCAN+rVV10 elastic constants in VASP, 6 runs (98 to 103 atoms): 1,383 to 3,405 s each on 16 vCPUs (AMD EPYC, Intel Xeon).", "HSE06 levels in VASP, 4 runs (98 to 103 atoms): 306 to 598 s each on 16 vCPUs (AMD EPYC, Intel Xeon).", "r²SCAN optical spectrum in VASP, 4 runs (98 to 103 atoms): 1,056 to 1,752 s each on 16 vCPUs (AMD EPYC)."]}